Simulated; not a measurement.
{"series": "Ru(Me-amd)* + O* → Ru(CH3NC(CH3)NCH2)* + OH* (Me-amd is N,N'-dimethylacetamidinate, C4H9N2), on the clean faces of conductors", "what_changes": "the face", "about": "These values are gathered from the members' own records, and the series may have further members that aren't given here. A pair of members is compared in the methods that have both. The methods disagree on it if two put it in opposite orders, each by more than any stated margin, and it's otherwise too close to tell if one is within that margin. Signs are counted likewise. A percentage is null where the mean size is within the margin. Agreement between methods doesn't show that they're right.", "quantities": [{"quantity": "the reaction's energy, in eV", "methods_and_checks": ["Plane-wave PAW DFT. rev-vdW-DF2 made the structures and vibrations, from starts that learned potentials proposed, and r²SCAN+rVV10, optB88-vdW and RPBE are single points on those structures. optB88-vdW is close kin to rev-vdW-DF2, so their agreement shows little, and RPBE has no dispersion, so it binds large fragments too weakly. A star marks what is adsorbed. Each fragment is alone in its cell on a clean face, where a film that grows is crowded and rough. Energies are electronic, with no zero-point energy unless they say so. Against 9 binding energies of H, O and small molecules on Ru, Rh and Ir, derived from measurements, the mean absolute error was 0.33 eV (29% of the mean size) in rev-vdW-DF2, 0.49 (43%) in r²SCAN+rVV10, 0.33 (29%) in optB88-vdW and 0.29 (25%) in RPBE. In rev-vdW-DF2, all of them were too strong. RPBE's error is mostly that of NH₃ and two alkanes, which it binds too weakly or not at all. In rev-vdW-DF2, 7 differences between them of over 0.2 eV (0.61 on average) were 25% off, and 100% had the right sign. So rev-vdW-DF2 missed our pass mark (0.2 eV and 25%, with differences under 50% off and 85% right in sign). Trends between faces are barely tested. No measured case had a halogen, a precursor or a large ligand, or was on Mo or a compound. In all 26 whole reactions that were checked against tabulated enthalpies (of metal halides, carbonyls and RuO₄), all four methods put the way from the gaseous precursor to the film too far uphill, by a mean 1.6 to 1.9 eV a molecule (47% to 57% of the mean size). Their spread doesn't show this error, and how it's shared among the steps is unknown."], "members": [{"member": "Ru(0001)", "rev-vdW-DF2": 0.31, "r²SCAN+rVV10": 0.34, "optB88-vdW": 0.41, "RPBE": 0.14}, {"member": "Ru(10-11)", "rev-vdW-DF2": 0.26, "r²SCAN+rVV10": 0.27, "optB88-vdW": 0.24, "RPBE": -0.04}, {"member": "Ru(10-15)", "rev-vdW-DF2": 0.11, "r²SCAN+rVV10": 0.12, "optB88-vdW": 0.13, "RPBE": -0.07}], "agreement": {"margin": 0.05, "all methods but RPBE": {"on_each_member's_sign": {"agree": 3, "disagree": 0}, "on_each_pair's_order": {"agree": 2, "disagree": 0, "too_close_to_tell": 1}}, "all methods": {"on_each_member's_sign": {"agree": 1, "disagree": 1, "too_close_to_tell": 1}, "on_each_pair's_order": {"agree": 1, "disagree": 0, "too_close_to_tell": 2}}, "r²SCAN+rVV10 against rev-vdW-DF2": {"on_each_member's_sign": {"agree": 3, "disagree": 0}, "on_each_pair's_order": {"agree": 2, "disagree": 0, "too_close_to_tell": 1}, "mean_difference": 0.0167, "mean_absolute_difference_as_percent_of_the_mean_size": 7.4, "mean_absolute_difference_in_changes_between_members_as_percent_of_their_mean_size": 10.0}, "optB88-vdW against rev-vdW-DF2": {"on_each_member's_sign": {"agree": 3, "disagree": 0}, "on_each_pair's_order": {"agree": 2, "disagree": 0, "too_close_to_tell": 1}, "mean_difference": 0.0333, "mean_absolute_difference_as_percent_of_the_mean_size": 20.6, "mean_absolute_difference_in_changes_between_members_as_percent_of_their_mean_size": 60.0}, "RPBE against rev-vdW-DF2": {"on_each_member's_sign": {"agree": 1, "disagree": 1, "too_close_to_tell": 1}, "on_each_pair's_order": {"agree": 1, "disagree": 0, "too_close_to_tell": 2}, "mean_difference": -0.217, "mean_absolute_difference_as_percent_of_the_mean_size": 95.6, "mean_absolute_difference_in_changes_between_members_as_percent_of_their_mean_size": 65.0}}}, {"quantity": "the barrier, as the rise from the reactants to the highest of them, the top and the products, in eV", "methods_and_checks": ["Plane-wave PAW DFT. rev-vdW-DF2 made the structures and vibrations, from starts that learned potentials proposed, and r²SCAN+rVV10, optB88-vdW and RPBE are single points on those structures. optB88-vdW is close kin to rev-vdW-DF2, so their agreement shows little, and RPBE has no dispersion, so it binds large fragments too weakly. A star marks what is adsorbed. Each fragment is alone in its cell on a clean face, where a film that grows is crowded and rough. Energies are electronic, with no zero-point energy unless they say so. Against 15 barriers of small molecules on Ru, Rh, Ir and NiAl, derived from measurements (three are those of functionals that match molecular beams, one of them RPBE), the mean absolute error was 0.41 eV (46% of the mean size) in rev-vdW-DF2, 0.50 (55%) in r²SCAN+rVV10, 0.35 (39%) in optB88-vdW and 0.16 (18%) in RPBE. On average rev-vdW-DF2 put the 7 from the gas 0.56 eV (77%) too low, the 5 splittings on the surface 0.29 eV (31%) too low and the 3 recombinations 0.28 eV (22%) too high. In rev-vdW-DF2, 29 differences between them of over 0.2 eV (0.87 on average) were 58% off, and 86% had the right sign. So rev-vdW-DF2 missed our pass mark (0.2 eV and 25%, with differences under 50% off and 85% right in sign). RPBE met it. Trends between faces are barely tested. No measured case had a halogen, a precursor or a large ligand, or was on Mo or a silicide. In all 26 whole reactions that were checked against tabulated enthalpies (of metal halides, carbonyls and RuO₄), all four methods put the way from the gaseous precursor to the film too far uphill, by a mean 1.6 to 1.9 eV a molecule (47% to 57% of the mean size). Their spread doesn't show this error, and how it's shared among the steps is unknown."], "members": [{"member": "Ru(0001)", "rev-vdW-DF2": 1.67, "r²SCAN+rVV10": 1.92, "optB88-vdW": 1.67, "RPBE": 1.08}, {"member": "Ru(10-11)", "rev-vdW-DF2": 1.47, "r²SCAN+rVV10": 1.56, "optB88-vdW": 1.47, "RPBE": 1.5}, {"member": "Ru(10-15)", "rev-vdW-DF2": 1.58, "r²SCAN+rVV10": 1.64, "optB88-vdW": 1.63, "RPBE": 1.44}], "agreement": {"margin": 0.05, "all methods but RPBE": {"on_each_member's_sign": {"agree": 3, "disagree": 0}, "on_each_pair's_order": {"agree": 2, "disagree": 0, "too_close_to_tell": 1}}, "all methods": {"on_each_member's_sign": {"agree": 3, "disagree": 0}, "on_each_pair's_order": {"agree": 0, "disagree": 3}}, "r²SCAN+rVV10 against rev-vdW-DF2": {"on_each_member's_sign": {"agree": 3, "disagree": 0}, "on_each_pair's_order": {"agree": 3, "disagree": 0}, "mean_difference": 0.133, "mean_absolute_difference_as_percent_of_the_mean_size": 8.5, "mean_absolute_difference_in_changes_between_members_as_percent_of_their_mean_size": 95.0}, "optB88-vdW against rev-vdW-DF2": {"on_each_member's_sign": {"agree": 3, "disagree": 0}, "on_each_pair's_order": {"agree": 2, "disagree": 0, "too_close_to_tell": 1}, "mean_difference": 0.0167, "mean_absolute_difference_as_percent_of_the_mean_size": 1.1, "mean_absolute_difference_in_changes_between_members_as_percent_of_their_mean_size": 25.0}, "RPBE against rev-vdW-DF2": {"on_each_member's_sign": {"agree": 3, "disagree": 0}, "on_each_pair's_order": {"agree": 0, "disagree": 3}, "mean_difference": -0.233, "mean_absolute_difference_as_percent_of_the_mean_size": 16.1, "mean_absolute_difference_in_changes_between_members_as_percent_of_their_mean_size": 310.0}}}]}